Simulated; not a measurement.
{"material": "Pd₂Si on CdTe(001)", "family": "semiconductors under one contact", "design": {"semiconductor": "CdTe", "face": "(001)", "contact": "Pd2Si"}, "name": "Pd₂Si on CdTe(001)", "semiconductor": "CdTe", "semiconductor_face": "(001)", "contact": "Pd2Si", "contact_structure": "Fe₂P type", "contact_space_group": "P-62m", "spin": "none, so any magnetic order is left out", "terminating_element": null, "segregated_element": null, "method": "Periodic cells of alternating semiconductor and contact, each with two interfaces and its own orientation of the contact, which takes the strain. The learned potential PET-MAD chose each cell's endings and arrangement. Our DFT code then relaxed all but the semiconductor's middle in r²SCAN (PAW, 480 eV). A barrier joins r²SCAN's Fermi level to the bulk's HSE06 band edges through the electrostatic potential in that middle, with spin–orbit coupling in the valence edge. It and the interface energy are means of the cell's two interfaces. The interface energy is against the bulk semiconductor and the strained contact, whose strain energy is the learned potential's, at the chemical potentials given, which are in the middle of any range that is left free, and against the pure element for any added atoms. That with no reservoir has each cell at the potentials that favour it least, of those that the two crystals allow. A relaxation has settled once its forces are under 0.12 eV/Å and the next step promises under 0.03 eV, or once they are under 0.35 eV/Å and two steps have gained under 0.03 eV.", "check_against_measurements": {"summary": "The calculated electron barriers were compared with 84 published values, for cleanly laid metals and a few silicides on 16 semiconductors, and their difference between two semiconductors under one contact was 0.42 eV off (root mean square), or 0.38 eV without two partly finished cases. Diamond, SiC, GaN and ZnO were then set aside, as their barriers had been 0.6 to 1.2 eV off in separate checks of changing the contact, and on the other eleven it was 0.30 eV off, against 0.58 eV for predicting none, with barriers that were 0.16 eV too low on average, and nearly 0.4 eV on ZnS, ZnTe and CdTe. The difference between two contacts on one III–V crystal was worse than predicting none, and so was that between two nitrides or other such compounds on Si or Ge. On Ge, counting a later comparison, six of the seven contacts that were calculated under 0.35 eV measure 0.49 to 0.60. The ordered alloys, InAs, GaSb, AlSb, AlP, BP, BAs, BeTe, CdSe, the polar faces of CdS, compound contacts on any of these but Si and Ge, hole barriers, interface energies and the effect of changing the face are unchecked.", "properties": {"electron barrier": {"bar": "missed, with an error in a change of 0.42 eV, against a bar of 0.40 and 1.50 for predicting no change, once two partly finished cases are counted", "least_change_taken_as_resolved": "0.45 eV"}}, "failed": {"a barrier's change between two contacts on one III–V crystal": "an error in a change of 0.22 eV, against a bar of 0.40 and 0.17 for predicting no change", "a barrier's change between two nitrides or other such compounds on Si or Ge": "an error in a change of 0.36 eV, against a bar of 0.40 and 0.26 for predicting no change"}}, "notes": ["every interface is clean and at 0 K; the search lets the outer 3 to 4 Å of each crystal mix, which for a reactive metal can take up most or all of the contact, as that may be only 11 Å thick", "the search is short and can miss the lowest arrangement, and the barriers have no image lowering or band bending", "the k-mesh is shifted to leave out the zone's centre, so states at a band's very edge aren't sampled; a negative barrier means that the Fermi level lies in the band, and its size is rough", "VASP supplied the band edges' small steps from the k-mesh to the true extrema, and the spin–orbit shift"], "electron_barrier_eV": 0.55, "hole_barrier_eV": 0.69, "hse06_band_gap_eV": 1.24, "interface_energy_J_per_m2": 0.88, "interface_energy_with_no_reservoir_J_per_m2": 1.45, "values_are": "means over the cells", "cells_without_a_result": 0, "barrier_standard_error_eV": 0.12, "barrier_standard_error_is": "from the difference between a cell's two interfaces", "chemical_potentials_against_the_elements_eV": {"Cd": -0.57, "Te": -0.57, "Pd": -0.52, "Si": -1.04}, "cells": [{"contact_face": "(10-11)", "contact_strains_percent": [1.4, -0.7], "area_angstrom2": 86.1, "formula": "Cd29Pd58Si24Te31", "electron_barrier_eV": 0.44, "hole_barrier_eV": 0.8, "interface_energy_J_per_m2": 0.9, "rough_electron_barriers_at_the_semiconductors_upper_and_lower_faces_from_the_field_in_its_middle_eV": [0.6, 0.29], "k_mesh": [4, 2, 1], "largest_force_eV_per_angstrom": 0.046, "relaxation_settled": true, "thickest_mixed_layer_angstrom": 0.1, "contact_atoms": 82, "contact_atoms_over_3.6_angstrom_from_the_semiconductors": 57, "structure_from_the_learned_potential": {"lattice_angstrom": [[4.639, 4.639, 0.0], [-9.278, 9.278, 0.0], [-2.788, 1.257, 37.511]], "species": ["Pd", "Pd", "Si", "Si", "Pd", "Pd", "Si", "Si", "Si", "Si", "Pd", "Pd", "Pd", "Pd", "Pd", "Pd", "Pd", "Pd", "Pd", "Pd", "Te", "Te", "Te", "Cd", "Cd", "Te", "Cd", "Cd", "Cd", "Te", "Te", "Te", "Te", "Cd", "Cd", "Cd", "Cd", "Te", "Te", "Te", "Te", "Cd", "Cd", "Cd", "Cd", "Te", "Te", "Te", "Te", "Cd", "Cd", "Cd", "Cd", "Te", "Te", "Te", "Te", "Cd", "Cd", "Cd", "Cd", "Te", "Te", "Te", "Te", "Cd", "Cd", "Cd", "Cd", "Te", "Te", "Te", "Te", "Cd", "Cd", "Cd", "Te", "Cd", "Pd", "Te", "Te", "Pd", "Pd", "Pd", "Pd", "Pd", "Pd", "Pd", "Pd", "Pd", "Si", "Si", "Si", "Pd", "Si", "Pd", "Si", "Si", "Pd", "Pd", "Pd", "Pd", "Pd", "Pd", "Pd", "Pd", "Pd", "Pd", "Si", "Si", "Pd", "Pd", "Si", "Si", "Si", "Si", "Pd", "Pd", "Pd", "Pd", "Pd", "Pd", "Pd", "Pd", "Pd", "Pd", "Si", "Si", "Pd", "Pd", "Si", "Si", "Si", "Si", "Pd", "Pd", "Pd", "Pd", "Pd", "Pd", "Pd", "Pd"], "cartesian_positions_angstrom": [[-1.289, 5.481, -15.581], [-3.658, 12.441, -15.531], [-6.295, 9.215, -15.278], [0.582, 6.974, -15.061], [-1.66, 8.191, -14.8], [0.725, 1.274, -14.791], [-3.461, 6.34, -14.656], [3.492, 3.988, -14.666], [-0.516, 3.457, -14.305], [-2.899, 10.446, -14.278], [2.652, 6.169, -14.028], [-4.327, 8.47, -13.985], [-2.907, 4.124, -13.688], [-5.326, 11.02, -13.715], [-5.37, 5.692, -13.238], [1.667, 3.356, -13.163], [-0.04, 5.592, -13.141], [-6.952, 8.029, -13.097], [-2.591, 6.717, -12.491], [-4.835, 13.615, -12.448], [-7.21, 10.346, -11.752], [2.187, 5.449, -11.422], [-2.017, 9.011, -11.283], [-3.97, 11.193, -11.299], [-4.917, 7.645, -11.254], [-2.462, 4.479, -11.099], [0.016, 4.544, -9.829], [4.537, 4.651, -9.66], [-0.019, 9.162, -9.252], [-4.601, 11.428, -8.372], [-4.719, 7.158, -8.334], [0.072, 2.316, -8.107], [-0.011, 6.733, -7.961], [-2.363, 11.614, -6.61], [2.459, 2.312, -6.555], [-2.252, 2.322, -6.488], [-2.461, 6.973, -6.553], [-6.959, 9.278, -4.92], [2.32, 4.639, -4.92], [-2.32, 4.639, -4.92], [-2.32, 9.278, -4.92], [0.0, 9.278, -3.28], [-4.639, 9.278, -3.28], [4.639, 4.639, -3.28], [0.0, 4.639, -3.28], [-4.639, 6.959, -1.64], [-4.639, 11.598, -1.64], [0.0, 2.32, -1.64], [0.0, 6.959, -1.64], [-2.32, 2.32, 0.0], [-2.32, 6.959, 0.0], [-2.32, 11.598, 0.0], [2.32, 2.32, 0.0], [-2.32, 4.639, 1.64], [-2.32, 9.278, 1.64], [-6.959, 9.278, 1.64], [2.32, 4.639, 1.64], [4.639, 4.639, 3.28], [0.0, 4.639, 3.28], [0.0, 9.278, 3.28], [-4.639, 9.278, 3.28], [0.0, 2.32, 4.92], [0.0, 6.959, 4.92], [-4.639, 6.959, 4.92], [-4.639, 11.598, 4.92], [-2.358, 11.539, 6.586], [2.319, 2.313, 6.564], [2.306, 6.754, 6.534], [-2.304, 7.122, 6.556], [-2.48, 4.635, 7.965], [2.543, 4.55, 8.249], [-6.735, 9.232, 8.196], [-2.132, 9.352, 8.391], [0.003, 4.667, 9.228], [-4.41, 8.385, 9.826], [-4.313, 5.116, 10.088], [-0.712, 2.119, 10.714], [-7.534, 9.459, 10.886], [-6.307, 6.706, 11.107], [-4.514, 11.454, 11.186], [-0.704, 6.842, 11.123], [-1.963, 4.462, 11.555], [-3.327, 6.982, 12.0], [4.011, 4.65, 12.384], [1.709, 6.463, 12.33], [-5.302, 8.962, 12.45], [-0.004, 8.877, 12.79], [-6.87, 11.29, 12.892], [-2.652, 9.709, 13.144], [-0.201, 2.83, 13.248], [-5.332, 6.65, 13.318], [1.71, 4.326, 13.51], [-2.414, 3.737, 13.771], [-7.528, 7.848, 13.908], [-4.697, 10.714, 13.952], [-0.49, 5.613, 13.877], [0.548, 0.838, 14.411], [-1.848, 7.848, 14.385], [-3.243, 5.882, 14.586], [-5.581, 12.863, 14.857], [2.612, 6.142, 15.01], [-4.298, 8.41, 15.054], [0.378, 7.818, 15.416], [-6.547, 10.039, 15.425], [1.049, 2.976, 15.726], [-1.228, 10.135, 15.564], [-1.49, 4.068, 16.033], [-3.831, 10.992, 16.19], [0.423, 5.555, 16.268], [-6.565, 7.836, 16.346], [-1.805, 6.779, 16.893], [-8.674, 9.102, 17.043], [-3.588, 5.007, 16.858], [-5.973, 11.865, 16.985], [-0.78, 2.103, 17.284], [-3.077, 9.018, 17.292], [2.401, 4.795, 17.446], [-4.598, 7.122, 17.52], [1.522, 7.441, 18.053], [-5.553, 9.722, 18.094], [-0.862, 9.057, 18.254], [1.377, 2.154, 18.423], [-0.238, 4.575, 18.543], [-2.588, 11.358, 18.662], [-2.87, 5.421, 19.198], [-5.185, 12.365, 19.228], [-0.957, 6.91, 19.38], [-7.917, 9.221, 19.445], [-3.176, 8.248, 19.703], [-0.934, 1.269, 19.716], [-5.053, 6.314, 19.771], [1.939, 4.101, 19.744], [-2.148, 3.457, 20.37], [-4.447, 10.372, 20.364], [1.001, 6.182, 20.573], [-5.95, 8.442, 20.551], [-0.026, 8.726, 21.009], [-6.885, 11.047, 21.046], [-2.231, 10.395, 21.327], [0.119, 3.43, 21.184], [-1.533, 5.657, 21.684], [-3.877, 12.641, 21.694]]}, "structure_relaxed_in_r2scan": {"lattice_angstrom": [[4.639, 4.639, 0.0], [-9.278, 9.278, 0.0], [-2.801, 1.243, 37.492]], "species": ["Pd", "Pd", "Si", "Si", "Pd", "Pd", "Si", "Si", "Si", "Si", "Pd", "Pd", "Pd", "Pd", "Pd", "Pd", "Pd", "Pd", "Pd", "Pd", "Te", "Te", "Te", "Cd", "Cd", "Te", "Cd", "Cd", "Cd", "Te", "Te", "Te", "Te", "Cd", "Cd", "Cd", "Cd", "Te", "Te", "Te", "Te", "Cd", "Cd", "Cd", "Cd", "Te", "Te", "Te", "Te", "Cd", "Cd", "Cd", "Cd", "Te", "Te", "Te", "Te", "Cd", "Cd", "Cd", "Cd", "Te", "Te", "Te", "Te", "Cd", "Cd", "Cd", "Cd", "Te", "Te", "Te", "Te", "Cd", "Cd", "Cd", "Te", "Cd", "Pd", "Te", "Te", "Pd", "Pd", "Pd", "Pd", "Pd", "Pd", "Pd", "Pd", "Pd", "Si", "Si", "Si", "Pd", "Si", "Pd", "Si", "Si", "Pd", "Pd", "Pd", "Pd", "Pd", "Pd", "Pd", "Pd", "Pd", "Pd", "Si", "Si", "Pd", "Pd", "Si", "Si", "Si", "Si", "Pd", "Pd", "Pd", "Pd", "Pd", "Pd", "Pd", "Pd", "Pd", "Pd", "Si", "Si", "Pd", "Pd", "Si", "Si", "Si", "Si", "Pd", "Pd", "Pd", "Pd", "Pd", "Pd", "Pd", "Pd"], "cartesian_positions_angstrom": [[-1.273, 5.474, -15.572], [-3.634, 12.452, -15.517], [-6.295, 9.228, -15.304], [0.57, 6.99, -15.093], [-1.643, 8.212, -14.809], [0.715, 1.282, -14.805], [-3.457, 6.357, -14.669], [3.502, 4.015, -14.667], [-0.502, 3.458, -14.357], [-2.877, 10.439, -14.322], [2.633, 6.213, -14.014], [-4.312, 8.486, -13.99], [-2.926, 4.158, -13.682], [-5.347, 11.024, -13.732], [-5.375, 5.671, -13.212], [1.659, 3.32, -13.172], [-0.029, 5.552, -13.126], [-6.922, 8.053, -13.096], [-2.571, 6.76, -12.494], [-4.819, 13.678, -12.461], [-7.167, 10.343, -11.734], [2.165, 5.385, -11.401], [-2.068, 9.044, -11.242], [-3.984, 11.25, -11.338], [-4.915, 7.626, -11.254], [-2.455, 4.54, -11.112], [0.01, 4.511, -9.803], [4.513, 4.624, -9.686], [-0.009, 9.189, -9.254], [-4.616, 11.43, -8.35], [-4.724, 7.171, -8.312], [0.063, 2.283, -8.102], [-0.026, 6.746, -7.982], [-2.375, 11.614, -6.613], [2.448, 2.317, -6.553], [-2.274, 2.323, -6.5], [-2.456, 6.972, -6.556], [-6.959, 9.278, -4.92], [2.32, 4.639, -4.92], [-2.32, 4.639, -4.92], [-2.32, 9.278, -4.92], [0.0, 9.278, -3.28], [-4.639, 9.278, -3.28], [4.639, 4.639, -3.28], [0.0, 4.639, -3.28], [-4.639, 6.959, -1.64], [-4.639, 11.598, -1.64], [0.0, 2.32, -1.64], [0.0, 6.959, -1.64], [-2.32, 2.32, 0.0], [-2.32, 6.959, 0.0], [-2.32, 11.598, 0.0], [2.32, 2.32, 0.0], [-2.32, 4.639, 1.64], [-2.32, 9.278, 1.64], [-6.959, 9.278, 1.64], [2.32, 4.639, 1.64], [4.639, 4.639, 3.28], [0.0, 4.639, 3.28], [0.0, 9.278, 3.28], [-4.639, 9.278, 3.28], [0.0, 2.32, 4.92], [0.0, 6.959, 4.92], [-4.639, 6.959, 4.92], [-4.639, 11.598, 4.92], [-2.363, 11.544, 6.592], [2.312, 2.321, 6.562], [2.305, 6.759, 6.547], [-2.302, 7.119, 6.562], [-2.477, 4.642, 7.988], [2.546, 4.542, 8.248], [-6.721, 9.254, 8.18], [-2.13, 9.352, 8.367], [0.02, 4.689, 9.248], [-4.397, 8.414, 9.828], [-4.312, 5.135, 10.144], [-0.721, 2.127, 10.696], [-7.547, 9.504, 10.872], [-6.319, 6.751, 11.113], [-4.489, 11.493, 11.233], [-0.705, 6.873, 11.098], [-1.94, 4.492, 11.593], [-3.33, 7.033, 12.029], [4.01, 4.71, 12.378], [1.692, 6.466, 12.335], [-5.317, 8.976, 12.43], [-0.004, 8.837, 12.817], [-6.846, 11.308, 12.874], [-2.641, 9.704, 13.153], [-0.183, 2.822, 13.232], [-5.323, 6.632, 13.322], [1.692, 4.35, 13.542], [-2.41, 3.737, 13.789], [-7.527, 7.806, 13.914], [-4.698, 10.684, 13.966], [-0.485, 5.59, 13.894], [0.532, 0.832, 14.458], [-1.858, 7.858, 14.442], [-3.238, 5.899, 14.59], [-5.591, 12.86, 14.838], [2.628, 6.16, 15.011], [-4.331, 8.408, 15.021], [0.374, 7.795, 15.426], [-6.559, 10.05, 15.419], [1.047, 2.964, 15.715], [-1.205, 10.11, 15.568], [-1.48, 4.078, 16.032], [-3.808, 10.975, 16.169], [0.444, 5.552, 16.279], [-6.551, 7.842, 16.343], [-1.796, 6.759, 16.912], [-8.673, 9.054, 17.03], [-3.59, 4.984, 16.862], [-5.948, 11.862, 16.981], [-0.779, 2.102, 17.281], [-3.075, 9.009, 17.29], [2.412, 4.782, 17.435], [-4.578, 7.116, 17.493], [1.547, 7.45, 18.035], [-5.527, 9.733, 18.083], [-0.87, 9.044, 18.27], [1.383, 2.131, 18.39], [-0.216, 4.575, 18.544], [-2.57, 11.362, 18.635], [-2.879, 5.412, 19.205], [-5.169, 12.363, 19.231], [-0.959, 6.89, 19.372], [-7.909, 9.211, 19.425], [-3.199, 8.229, 19.694], [-0.936, 1.257, 19.694], [-5.051, 6.331, 19.752], [1.939, 4.079, 19.737], [-2.135, 3.45, 20.341], [-4.43, 10.375, 20.346], [1.016, 6.183, 20.551], [-5.952, 8.453, 20.542], [-0.049, 8.709, 21.0], [-6.918, 11.049, 21.028], [-2.218, 10.4, 21.3], [0.109, 3.427, 21.174], [-1.51, 5.651, 21.673], [-3.875, 12.627, 21.714]]}}, {"contact_face": "(10-10)", "contact_strains_percent": [1.4, -6.3], "area_angstrom2": 43.0, "formula": "Cd14Pd24Si10Te15", "electron_barrier_eV": 0.68, "hole_barrier_eV": 0.57, "interface_energy_J_per_m2": 0.85, "rough_electron_barriers_at_the_semiconductors_upper_and_lower_faces_from_the_field_in_its_middle_eV": [0.79, 0.56], "k_mesh": [4, 4, 1], "largest_force_eV_per_angstrom": 0.057, "relaxation_settled": true, "thickest_mixed_layer_angstrom": 0.0, "contact_atoms": 34, "contact_atoms_over_3.6_angstrom_from_the_semiconductors": 21, "structure_from_the_learned_potential": {"lattice_angstrom": [[4.639, 4.639, 0.0], [-4.639, 4.639, 0.0], [0.29, -0.666, 34.156]], "species": ["Pd", "Pd", "Si", "Si", "Pd", "Pd", "Pd", "Pd", "Te", "Cd", "Cd", "Te", "Te", "Cd", "Cd", "Te", "Te", "Cd", "Cd", "Te", "Te", "Cd", "Cd", "Te", "Te", "Cd", "Cd", "Te", "Te", "Cd", "Cd", "Te", "Te", "Cd", "Te", "Cd", "Te", "Pd", "Pd", "Pd", "Pd", "Si", "Si", "Pd", "Pd", "Pd", "Pd", "Si", "Si", "Pd", "Pd", "Pd", "Pd", "Si", "Si", "Pd", "Pd", "Pd", "Pd", "Si", "Si", "Pd", "Pd"], "cartesian_positions_angstrom": [[1.735, 3.376, -13.254], [-0.445, 5.487, -13.189], [0.032, 1.614, -12.904], [-2.207, 3.843, -12.675], [2.288, 6.096, -12.456], [-0.012, 8.429, -12.387], [-2.73, 5.82, -11.489], [-0.39, 3.27, -11.215], [2.374, 3.96, -10.707], [0.052, 6.056, -10.601], [-4.124, 4.566, -9.534], [-0.076, 2.461, -8.418], [0.073, 6.911, -7.956], [-2.135, 2.295, -6.512], [2.164, 2.341, -6.611], [-2.32, 4.639, -4.92], [2.32, 4.639, -4.92], [4.639, 4.639, -3.28], [0.0, 4.639, -3.28], [0.0, 2.32, -1.64], [0.0, 6.959, -1.64], [2.32, 6.959, 0.0], [2.32, 2.32, 0.0], [-2.32, 4.639, 1.64], [2.32, 4.639, 1.64], [4.639, 4.639, 3.28], [0.0, 4.639, 3.28], [0.0, 2.32, 4.92], [0.0, 6.959, 4.92], [2.312, 7.015, 6.567], [2.307, 2.26, 6.572], [-1.978, 4.634, 8.215], [2.183, 4.645, 8.198], [-4.505, 4.554, 9.206], [-0.273, 2.564, 10.727], [1.701, 4.646, 11.14], [-0.528, 6.875, 11.203], [-0.194, 0.237, 12.098], [-2.533, 2.632, 12.177], [1.624, 2.233, 13.108], [-0.606, 4.464, 13.322], [-2.996, 4.506, 13.592], [-0.706, 2.073, 13.666], [-0.226, 7.266, 13.845], [2.128, 4.919, 13.932], [-0.074, 0.379, 15.255], [-2.414, 2.775, 15.22], [2.812, 3.305, 15.544], [0.455, 5.61, 15.493], [0.377, 3.129, 15.706], [-2.01, 5.532, 15.626], [2.498, 5.384, 17.147], [0.246, 7.642, 17.142], [0.533, 0.902, 17.496], [-1.942, 3.313, 17.513], [2.207, 2.613, 17.828], [-0.253, 4.99, 17.782], [-0.243, 2.564, 19.19], [-2.543, 4.927, 19.45], [1.548, 4.432, 19.314], [-0.746, 6.665, 19.541], [3.971, 4.434, 19.368], [1.639, 6.825, 19.479]]}, "structure_relaxed_in_r2scan": {"lattice_angstrom": [[4.639, 4.639, 0.0], [-4.639, 4.639, 0.0], [0.352, -0.609, 34.145]], "species": ["Pd", "Pd", "Si", "Si", "Pd", "Pd", "Pd", "Pd", "Te", "Cd", "Cd", "Te", "Te", "Cd", "Cd", "Te", "Te", "Cd", "Cd", "Te", "Te", "Cd", "Cd", "Te", "Te", "Cd", "Cd", "Te", "Te", "Cd", "Cd", "Te", "Te", "Cd", "Te", "Cd", "Te", "Pd", "Pd", "Pd", "Pd", "Si", "Si", "Pd", "Pd", "Pd", "Pd", "Si", "Si", "Pd", "Pd", "Pd", "Pd", "Si", "Si", "Pd", "Pd", "Pd", "Pd", "Si", "Si", "Pd", "Pd"], "cartesian_positions_angstrom": [[1.738, 3.374, -13.268], [-0.467, 5.472, -13.225], [0.027, 1.592, -12.906], [-2.217, 3.824, -12.635], [2.298, 6.086, -12.462], [-0.03, 8.428, -12.424], [-2.716, 5.821, -11.488], [-0.346, 3.25, -11.216], [2.37, 3.962, -10.718], [0.072, 6.063, -10.637], [-4.188, 4.59, -9.563], [-0.063, 2.466, -8.382], [0.079, 6.915, -7.981], [-2.144, 2.298, -6.508], [2.184, 2.346, -6.61], [-2.32, 4.639, -4.92], [2.32, 4.639, -4.92], [4.639, 4.639, -3.28], [0.0, 4.639, -3.28], [0.0, 2.32, -1.64], [0.0, 6.959, -1.64], [2.32, 6.959, 0.0], [2.32, 2.32, 0.0], [-2.32, 4.639, 1.64], [2.32, 4.639, 1.64], [4.639, 4.639, 3.28], [0.0, 4.639, 3.28], [0.0, 2.32, 4.92], [0.0, 6.959, 4.92], [2.306, 7.009, 6.564], [2.302, 2.228, 6.569], [-1.992, 4.611, 8.218], [2.179, 4.616, 8.206], [-4.508, 4.562, 9.225], [-0.282, 2.536, 10.778], [1.69, 4.696, 11.127], [-0.585, 6.82, 11.223], [-0.225, 0.191, 12.078], [-2.561, 2.628, 12.179], [1.587, 2.243, 13.036], [-0.624, 4.442, 13.308], [-3.016, 4.517, 13.587], [-0.732, 2.035, 13.68], [-0.252, 7.255, 13.856], [2.118, 4.902, 13.938], [-0.072, 0.379, 15.267], [-2.415, 2.796, 15.2], [2.832, 3.319, 15.575], [0.455, 5.617, 15.496], [0.395, 3.136, 15.681], [-2.016, 5.548, 15.62], [2.489, 5.402, 17.138], [0.285, 7.657, 17.18], [0.563, 0.921, 17.481], [-1.907, 3.299, 17.496], [2.23, 2.629, 17.836], [-0.259, 4.993, 17.778], [-0.194, 2.595, 19.172], [-2.531, 4.956, 19.454], [1.58, 4.476, 19.276], [-0.687, 6.715, 19.508], [3.994, 4.494, 19.348], [1.709, 6.852, 19.489]]}}, {"contact_face": "(10-11)", "contact_strains_percent": [1.4, -0.7], "area_angstrom2": 86.1, "formula": "Cd29Pd58Si24Te32", "electron_barrier_eV": 0.54, "hole_barrier_eV": 0.71, "interface_energy_J_per_m2": 0.88, "rough_electron_barriers_at_the_semiconductors_upper_and_lower_faces_from_the_field_in_its_middle_eV": [0.86, 0.22], "k_mesh": [4, 2, 1], "largest_force_eV_per_angstrom": 0.056, "relaxation_settled": true, "thickest_mixed_layer_angstrom": 0.0, "contact_atoms": 82, "contact_atoms_over_3.6_angstrom_from_the_semiconductors": 54, "structure_from_the_learned_potential": {"lattice_angstrom": [[-4.639, 4.639, 0.0], [-9.278, -9.278, 0.0], [0.993, 4.859, 37.658]], "species": ["Pd", "Pd", "Si", "Si", "Pd", "Pd", "Si", "Si", "Si", "Si", "Pd", "Pd", "Pd", "Pd", "Pd", "Pd", "Pd", "Pd", "Pd", "Pd", "Pd", "Te", "Cd", "Cd", "Te", "Te", "Cd", "Te", "Cd", "Cd", "Te", "Te", "Te", "Te", "Cd", "Cd", "Cd", "Cd", "Te", "Te", "Te", "Te", "Cd", "Cd", "Cd", "Cd", "Te", "Te", "Te", "Te", "Cd", "Cd", "Cd", "Cd", "Te", "Te", "Te", "Te", "Cd", "Cd", "Cd", "Cd", "Te", "Te", "Te", "Te", "Cd", "Cd", "Cd", "Cd", "Te", "Te", "Te", "Te", "Cd", "Cd", "Cd", "Te", "Te", "Cd", "Te", "Te", "Pd", "Pd", "Pd", "Pd", "Pd", "Pd", "Pd", "Pd", "Pd", "Si", "Si", "Si", "Si", "Pd", "Pd", "Si", "Si", "Pd", "Pd", "Pd", "Pd", "Pd", "Pd", "Pd", "Pd", "Pd", "Pd", "Si", "Si", "Pd", "Pd", "Si", "Si", "Si", "Si", "Pd", "Pd", "Pd", "Pd", "Pd", "Pd", "Pd", "Pd", "Pd", "Pd", "Si", "Si", "Pd", "Pd", "Si", "Si", "Si", "Si", "Pd", "Pd", "Pd", "Pd", "Pd", "Pd", "Pd", "Pd"], "cartesian_positions_angstrom": [[-5.178, -1.198, -15.437], [-12.156, -3.509, -15.25], [-6.6, 0.781, -15.108], [-9.042, -6.375, -14.698], [-7.952, -1.553, -14.735], [-0.996, 0.686, -14.697], [-6.041, -3.318, -14.544], [-3.736, 3.566, -14.458], [-3.176, -0.464, -14.147], [-10.046, -2.746, -14.072], [-8.147, -4.326, -13.889], [-5.871, 2.686, -13.8], [-10.84, -5.133, -13.392], [-3.865, -2.749, -13.485], [-5.327, -5.112, -13.085], [-3.016, 1.694, -13.028], [-5.35, 0.038, -12.985], [-7.482, -6.889, -12.741], [-6.6, -2.41, -12.37], [-13.562, -4.773, -12.29], [-9.325, -2.88, -11.744], [-7.704, -0.027, -11.642], [-9.799, -6.684, -11.293], [-4.981, 2.027, -11.125], [-7.242, -4.684, -11.123], [-2.034, 0.117, -10.966], [-4.39, -1.621, -10.976], [-11.412, -4.288, -10.82], [-4.903, -4.78, -9.245], [-13.784, -4.609, -8.892], [-4.629, 2.015, -8.214], [-4.683, -2.212, -8.194], [-9.207, -6.626, -8.177], [-9.254, -2.663, -8.257], [-6.846, -6.951, -6.554], [-7.074, -2.301, -6.54], [-2.33, -2.325, -6.57], [-11.495, -6.965, -6.551], [-6.959, -4.639, -4.92], [-6.959, 0.0, -4.92], [-2.32, 0.0, -4.92], [-11.598, -4.639, -4.92], [-9.278, -4.639, -3.28], [-4.639, -4.639, -3.28], [-4.639, 0.0, -3.28], [0.0, 0.0, -3.28], [-9.278, -2.32, -1.64], [-4.639, -2.32, -1.64], [-4.639, 2.32, -1.64], [-9.278, -6.959, -1.64], [-11.598, -2.32, 0.0], [-6.959, -2.32, 0.0], [-2.32, -2.32, 0.0], [-2.32, 2.32, 0.0], [-6.959, -4.639, 1.64], [-6.959, 0.0, 1.64], [-2.32, 0.0, 1.64], [-11.598, -4.639, 1.64], [-9.278, -4.639, 3.28], [-4.639, -4.639, 3.28], [-4.639, 0.0, 3.28], [0.0, 0.0, 3.28], [-9.278, -2.32, 4.92], [-4.639, -2.32, 4.92], [-4.639, 2.32, 4.92], [-9.278, -6.959, 4.92], [-6.954, -7.231, 6.511], [-6.941, -2.179, 6.54], [-2.261, -2.236, 6.606], [-2.289, 2.362, 6.633], [-2.798, 0.022, 8.136], [-7.166, -4.699, 7.864], [-11.966, -4.676, 8.342], [-6.812, 0.076, 8.316], [-4.807, -4.428, 9.208], [-9.462, -4.648, 9.484], [-1.889, -0.254, 10.697], [-9.092, -2.172, 10.977], [-4.633, -2.328, 11.083], [-6.302, 0.167, 11.244], [-3.743, 2.34, 11.302], [-8.858, -6.826, 11.355], [-11.223, -3.532, 11.882], [-13.821, -4.549, 12.614], [-6.93, -2.203, 12.606], [-6.219, 2.478, 12.698], [-8.587, -4.542, 12.744], [-10.969, -6.131, 13.11], [-8.432, 0.816, 13.147], [-2.717, 0.593, 13.326], [-9.567, -1.707, 13.571], [-6.399, -4.466, 13.803], [-4.191, 2.431, 14.044], [-3.485, -1.55, 14.093], [-10.487, -3.908, 14.117], [-5.36, 0.198, 14.175], [-7.626, -6.721, 14.26], [-9.897, -7.928, 14.601], [-7.531, -0.983, 14.734], [-5.572, -2.5, 14.967], [-12.58, -4.813, 15.069], [-1.329, -0.948, 15.289], [-8.162, -3.452, 15.351], [-9.812, -5.717, 15.673], [-7.458, 1.281, 15.713], [-5.058, -5.087, 16.036], [-2.705, 1.818, 15.977], [-10.734, -3.013, 16.432], [-3.86, -0.702, 16.426], [-7.58, -5.734, 16.618], [-5.3, 1.2, 16.673], [-8.83, -7.864, 17.275], [-6.6, -1.005, 17.191], [-11.625, -5.127, 17.237], [-4.708, -2.847, 17.195], [-8.794, -2.302, 17.683], [-1.877, 0.022, 17.628], [-6.864, -3.801, 17.845], [-4.539, 3.213, 17.709], [-9.475, -4.735, 18.369], [-2.515, -2.376, 18.35], [-11.146, -7.051, 18.668], [-8.805, -0.077, 18.705], [-6.435, -6.417, 18.98], [-4.224, 0.584, 18.899], [-12.117, -4.362, 19.508], [-5.159, -2.026, 19.437], [-8.941, -7.081, 19.695], [-6.663, -0.168, 19.76], [-1.022, -0.098, 19.994], [-7.931, -2.378, 20.102], [-3.812, 2.753, 20.024], [-6.062, -4.177, 20.159], [-10.112, -3.601, 20.622], [-3.193, -1.301, 20.606], [-8.167, -5.136, 20.838], [-5.905, 1.8, 20.831], [-10.777, -6.082, 21.325], [-3.887, -3.694, 21.373], [-3.177, 0.947, 21.553], [-10.108, -1.387, 21.688], [-7.737, -7.691, 22.0], [-5.384, -0.768, 21.955]]}, "structure_relaxed_in_r2scan": {"lattice_angstrom": [[-4.639, 4.639, 0.0], [-9.278, -9.278, 0.0], [1.03, 4.875, 37.625]], "species": ["Pd", "Pd", "Si", "Si", "Pd", "Pd", "Si", "Si", "Si", "Si", "Pd", "Pd", "Pd", "Pd", "Pd", "Pd", "Pd", "Pd", "Pd", "Pd", "Pd", "Te", "Cd", "Cd", "Te", "Te", "Cd", "Te", "Cd", "Cd", "Te", "Te", "Te", "Te", "Cd", "Cd", "Cd", "Cd", "Te", "Te", "Te", "Te", "Cd", "Cd", "Cd", "Cd", "Te", "Te", "Te", "Te", "Cd", "Cd", "Cd", "Cd", "Te", "Te", "Te", "Te", "Cd", "Cd", "Cd", "Cd", "Te", "Te", "Te", "Te", "Cd", "Cd", "Cd", "Cd", "Te", "Te", "Te", "Te", "Cd", "Cd", "Cd", "Te", "Te", "Cd", "Te", "Te", "Pd", "Pd", "Pd", "Pd", "Pd", "Pd", "Pd", "Pd", "Pd", "Si", "Si", "Si", "Si", "Pd", "Pd", "Si", "Si", "Pd", "Pd", "Pd", "Pd", "Pd", "Pd", "Pd", "Pd", "Pd", "Pd", "Si", "Si", "Pd", "Pd", "Si", "Si", "Si", "Si", "Pd", "Pd", "Pd", "Pd", "Pd", "Pd", "Pd", "Pd", "Pd", "Pd", "Si", "Si", "Pd", "Pd", "Si", "Si", "Si", "Si", "Pd", "Pd", "Pd", "Pd", "Pd", "Pd", "Pd", "Pd"], "cartesian_positions_angstrom": [[-5.2, -1.202, -15.401], [-12.143, -3.511, -15.223], [-6.589, 0.776, -15.152], [-9.031, -6.367, -14.792], [-7.977, -1.542, -14.74], [-1.009, 0.722, -14.68], [-6.021, -3.348, -14.556], [-3.735, 3.571, -14.453], [-3.187, -0.471, -14.154], [-10.039, -2.743, -14.083], [-8.152, -4.349, -13.919], [-5.868, 2.701, -13.806], [-10.818, -5.193, -13.389], [-3.823, -2.82, -13.516], [-5.326, -5.113, -13.045], [-3.017, 1.677, -12.991], [-5.369, 0.063, -12.966], [-7.474, -6.853, -12.726], [-6.589, -2.415, -12.397], [-13.565, -4.767, -12.277], [-9.282, -2.902, -11.78], [-7.702, -0.085, -11.619], [-9.793, -6.712, -11.302], [-5.004, 2.045, -11.125], [-7.247, -4.678, -11.096], [-2.048, 0.079, -10.945], [-4.38, -1.681, -11.02], [-11.414, -4.249, -10.87], [-4.923, -4.774, -9.208], [-13.729, -4.631, -8.898], [-4.619, 2.0, -8.22], [-4.67, -2.194, -8.2], [-9.22, -6.641, -8.191], [-9.25, -2.658, -8.237], [-6.843, -6.944, -6.551], [-7.065, -2.299, -6.541], [-2.323, -2.327, -6.577], [-11.496, -6.969, -6.549], [-6.959, -4.639, -4.92], [-6.959, 0.0, -4.92], [-2.32, 0.0, -4.92], [-11.598, -4.639, -4.92], [-9.278, -4.639, -3.28], [-4.639, -4.639, -3.28], [-4.639, 0.0, -3.28], [0.0, 0.0, -3.28], [-9.278, -2.32, -1.64], [-4.639, -2.32, -1.64], [-4.639, 2.32, -1.64], [-9.278, -6.959, -1.64], [-11.598, -2.32, 0.0], [-6.959, -2.32, 0.0], [-2.32, -2.32, 0.0], [-2.32, 2.32, 0.0], [-6.959, -4.639, 1.64], [-6.959, 0.0, 1.64], [-2.32, 0.0, 1.64], [-11.598, -4.639, 1.64], [-9.278, -4.639, 3.28], [-4.639, -4.639, 3.28], [-4.639, 0.0, 3.28], [0.0, 0.0, 3.28], [-9.278, -2.32, 4.92], [-4.639, -2.32, 4.92], [-4.639, 2.32, 4.92], [-9.278, -6.959, 4.92], [-6.953, -7.199, 6.521], [-6.947, -2.188, 6.551], [-2.266, -2.234, 6.611], [-2.285, 2.362, 6.629], [-2.771, 0.032, 8.14], [-7.205, -4.686, 7.901], [-11.999, -4.674, 8.306], [-6.828, 0.081, 8.311], [-4.821, -4.455, 9.21], [-9.531, -4.688, 9.512], [-1.909, -0.248, 10.72], [-9.082, -2.185, 10.983], [-4.655, -2.326, 11.068], [-6.325, 0.142, 11.258], [-3.692, 2.393, 11.328], [-8.887, -6.847, 11.338], [-11.26, -3.527, 11.95], [-13.842, -4.561, 12.622], [-6.95, -2.234, 12.602], [-6.205, 2.457, 12.694], [-8.576, -4.569, 12.737], [-10.945, -6.14, 13.125], [-8.419, 0.826, 13.12], [-2.723, 0.608, 13.333], [-9.561, -1.679, 13.566], [-6.452, -4.501, 13.877], [-4.196, 2.42, 14.086], [-3.473, -1.552, 14.092], [-10.459, -3.906, 14.146], [-5.354, 0.183, 14.203], [-7.61, -6.719, 14.303], [-9.884, -7.928, 14.612], [-7.519, -1.0, 14.738], [-5.571, -2.532, 14.952], [-12.575, -4.821, 15.061], [-1.328, -0.945, 15.271], [-8.195, -3.434, 15.345], [-9.81, -5.725, 15.701], [-7.476, 1.271, 15.692], [-5.028, -5.108, 16.034], [-2.681, 1.82, 15.985], [-10.738, -3.011, 16.447], [-3.856, -0.693, 16.404], [-7.594, -5.735, 16.65], [-5.342, 1.184, 16.694], [-8.8, -7.873, 17.288], [-6.581, -1.019, 17.147], [-11.623, -5.137, 17.244], [-4.694, -2.844, 17.192], [-8.794, -2.3, 17.689], [-1.875, 0.023, 17.617], [-6.851, -3.787, 17.816], [-4.547, 3.203, 17.687], [-9.476, -4.711, 18.378], [-2.534, -2.347, 18.331], [-11.126, -7.056, 18.67], [-8.78, -0.079, 18.691], [-6.429, -6.392, 18.982], [-4.224, 0.601, 18.872], [-12.108, -4.345, 19.508], [-5.171, -2.019, 19.427], [-8.929, -7.069, 19.688], [-6.655, -0.175, 19.763], [-0.995, -0.12, 19.966], [-7.927, -2.416, 20.092], [-3.804, 2.769, 20.009], [-6.068, -4.176, 20.136], [-10.112, -3.586, 20.615], [-3.186, -1.294, 20.569], [-8.172, -5.144, 20.86], [-5.899, 1.802, 20.818], [-10.778, -6.075, 21.324], [-3.881, -3.675, 21.34], [-3.139, 0.96, 21.481], [-10.092, -1.357, 21.649], [-7.678, -7.69, 22.019], [-5.309, -0.753, 21.948]]}}], "notes_on_the_results": {"notes": ["the search could add or remove atoms at the chemical potentials given, as if from a reservoir, and the interface energy includes what that gained; had the two crystals been their only source, with pure elements left over, the same cells would give 1.45 J/m², or less if those elements reacted in turn", "the calculated gap is 0.2 to 0.4 eV narrower than the measured one"]}, "run_times": ["structure search with the learned potential PET-MAD, 3 runs (63 to 143 atoms): 476 to 960 s each on 16 vCPUs (AMD EPYC).", "r²SCAN relaxation in our DFT code, 3 runs (63 to 143 atoms): 56 to 254 s each on 16 vCPUs (AMD EPYC, Intel Xeon).", "r²SCAN single point in our DFT code (142 atoms): 1,205 s on 16 vCPUs (Intel Xeon).", "r²SCAN single point in our DFT code, 2 runs (63 to 143 atoms): 75 to 312 s each on 16 vCPUs (Intel Xeon)."]}